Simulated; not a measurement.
{"formula": "Ba2PdF6", "space_group": "Cmce", "property": "Bader charges", "method": {"name": "r²SCAN, with Bader's analysis of the density", "program": "our DFT code", "known_error": "In our tests on over 100 crystals, our DFT code's and VASP's mean charges of an element differed by 0.01 e in the median, and by about 0.3 e at most, in perchlorates, where our DFT code's match a calculation with all the electrons."}, "notes": ["Sites are numbered by element in the order of the structure's list, and are given only where an element's atoms differ by 0.05 e or more.", "A Bader charge is not an oxidation state: in a salt it's usually smaller, and in an alloy it also counts how the atoms share the space.", "Our own script averages the atoms' charges, and gives any maximum of the density on a bond between two like atoms of a non-metal or metalloid to those atoms.", "The remaining notes are on the crystal's structure and ground state.", "In our tests on compounds of Rh, Ir, Pd, Pt or Au with oxygen or a halogen, the gap in r²SCAN was typically 30 to 50% narrower than HSE06's, which may itself be too wide."], "values": {"mean_charges_e": {"Ba": 1.74, "Pd": 1.13, "F": -0.77}, "charges_of_unlike_sites_e": {"F1": -0.85, "F2": -0.72}, "mean_basin_volumes_Å3": {"Ba": 24.2, "Pd": 18.9, "F": 15.7}}, "structure": {"cell": {"a": 17.075, "b": 6.201, "c": 6.196}, "sites": [["Ba", "8d", 0.3396, 0, 0], ["Pd", "4a", 0, 0, 0], ["F", "8e", 0.25, 0.2442, 0.25], ["F", "16g", 0.0826, 0.1581, 0.8416]], "relaxed_in": "r²SCAN", "starting_structure": "a measured one from the Crystallography Open Database"}, "ground_state": {"method": "r²SCAN", "program": "our DFT code", "energy_above_hull_meV_per_atom": 0, "magnetic_order": "none"}, "run_times": {"this_property": ["Our DFT code, r²SCAN single point with Bader charges (18 atoms, 120 k-points): 15 s on 4 vCPUs (AMD EPYC)."]}}